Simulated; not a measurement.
{"formula": "DyPS4", "space_group": "I4_1/acd", "property": "point defect", "of": {"defect": "As on S's site", "site": ["S", "32g", 0.0878, 0.1134, 0.0033]}, "method": {"name": "HSE06 supercell at one k-point, with the atoms held where r²SCAN left them after a search in PBEsol, and corrected for its size", "program": "VASP 6.6.1, with our DFT code for the band gap and the permittivities, and pydefect 0.10.1 for the correction"}, "notes": ["Only the nearest neighbours are listed, so longer bonds may be left out.", "The remaining notes are on the crystal's structure and ground state.", "Dy is calculated as trivalent, with its 4f electrons held in the core, so their moment and levels are left out. Its PAW file is pslibrary's, regenerated with an added f projector that was set by agreement with VASP.", "The gap in r²SCAN is usually too narrow, but the 4f levels that are left out, above all Pr's and Tb's, can really lie inside a wide gap, and make the real one narrower still."], "caution": "Some of these results are doubtful; see the notes after them.", "values": {"host_band_gap_eV": 3.21, "stable_charges": [3, 1, -1], "transition_levels": [{"charges": "+3/+1", "above_valence_band_eV": 0.22, "below_conduction_band_eV": 2.99}, {"charges": "+1/-1", "above_valence_band_eV": 1.71, "below_conduction_band_eV": 1.5}]}, "structure": {"origin_choice": 2, "cell": {"a": 10.723, "c": 19.05}, "sites": [["Dy", "8a", 0, 0.25, 0.375], ["Dy", "8b", 0, 0.25, 0.125], ["P", "16e", 0.0376, 0, 0.25], ["S", "32g", 0.0661, 0.0042, 0.8394], ["S", "32g", 0.0878, 0.1134, 0.0033]], "relaxed_in": "r²SCAN", "starting_structure": "a measured one from the Crystallography Open Database"}, "ground_state": {"method": "r²SCAN", "program": "our DFT code", "energy_above_hull_meV_per_atom": 0, "magnetic_order_without_4f_moments": "none"}, "notes_on_the_results": {"notes": ["Charges from +3 to −1 were calculated, in a supercell of 48 atoms whose images lie 10.7 Å apart. There, at one mean-value k-point, away from Γ, VASP relaxed 17 defect structures with PBEsol, and then, with r²SCAN, the best at each charge that the defect held. A relaxation stops, often at its first step in the second functional, once it is predicted to gain under 4 meV more in the first or 8 meV in the second, and that gain is counted. One that runs out of steps may have up to 50 meV left. The size correction (after Kumagai and Oba) uses a static permittivity of 10.3 to 11.7 by axis. Of two sites it is on the one that is lowest at a charge of −1, by 0.13 eV in PBEsol. Its other charges were started only there, and on another site its levels may differ.", "VASP then ran HSE06 on five of the defect's structures and on the perfect cell, with the atoms held. Those are the states that were stable in r²SCAN or might become so, and the hybrid hasn't tested any other charge. The valence-band top is the perfect cell's highest level, moved by r²SCAN's step from its k-point to the true top, and the gap of 3.2 eV is HSE06's by our DFT code. The 4f electrons of Dy are held in the core, so any band edge, level or trapping that they would bring is left out.", "As the Fermi level rises through the gap, the defect's charge goes from +3 to +1, then −1. (+3/+1) lies 0.22 eV above the valence-band top and 2.99 eV below the conduction-band bottom. It takes more than one electron at once (negative U), and there the charge +2 lies 0.15 eV higher. (+1/−1) lies 1.71 eV above the valence-band top and 1.50 eV below the conduction-band bottom. It takes more than one electron at once (negative U), and there the charge 0 lies 0.15 eV higher.", "Counting from the valence-band top, the study from r²SCAN's energies, in the same gap, has (+3/+1) at 0.30 eV; (+1/−1) at 1.65 eV.", "At a charge of −1, it has 1 P at 2.19 Å and 2 Dy at 2.88 to 2.96 Å, where S had 1 P at 2.04 Å and 2 Dy at 2.90 to 3.00 Å. At a charge of +1, it has 1 P at 2.36 Å, 1 S at 2.39 Å and 2 Dy at 2.96 Å, where S had 1 P at 2.04 Å and 2 Dy at 2.90 to 3.00 Å, and lies 0.6 Å off the site. At a charge of +3, it has 2 S at 2.33 to 2.37 Å and 1 P at 2.58 Å, where S had 1 P at 2.04 Å and 1 Dy at 2.90 Å (of which 1 Dy is now 4.24 Å away), and lies 1.3 Å off the site, and one S atom has moved 1.0 Å towards the defect's site.", "That near the valence-band top, and at so high a charge, (+3/+1) may not lie in the gap at all, given the error of the correction for the cell's size.", "In the study in r²SCAN, the last hole at a charge of +3 is bound hardly more deeply, if at all, than one that traps itself in the perfect crystal, which gains 0.19 eV with its self-interaction avoided. So it may belong or pass to the host, and that charge may not be stable. HSE06 often makes so wide a gap too narrow, by a few tenths of an eV or, in the widest, by over 2 eV, so levels may lie further from one edge or both than is given, and one just inside the true gap may be missed."], "on_the_method": {"known_error": "Only two deep acceptors' levels were checked, which were 0.06 and 0.13 eV deeper than measured."}}, "run_times": {"this_property": ["Our DFT code, r²SCAN single point (48 atoms, 16 k-points): 21 s on 4 vCPUs (Intel Xeon).", "Our DFT code, HSE06 single point with band energies (48 atoms, 2×2×2 k-mesh, bands at 2 k-points): 3.8 min on 32 vCPUs (AMD EPYC).", "Our DFT code, r²SCAN single point with band energies (48 atoms, 16 k-points, bands at 4 k-points): 16 s on 16 vCPUs (AMD EPYC).", "Our DFT code, r²SCAN DFPT Γ-point phonons, permittivity and Born charges with their ground state (48 atoms, 16 k-points, 16-point k-mesh for the field's response in a reduced basis): 17 min on 32 vCPUs (AMD EPYC).", "pydefect, finite-size charge corrections, 22 runs: 2 to 3 s each on 4 vCPUs, summing to 53 s.", "Its runs, timed or not, include those on the perfect crystal, and the semilocal search for the defect's structures."]}}